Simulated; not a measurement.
{"formula": "Ni4O(PO4)2", "space_group": "P2_1/c", "property": "magnetic ground state among collinear orders", "method": {"name": "r²SCAN+U (U = 2.4 eV on Ni)", "program": "dft", "known_error": "On oxides and halides with a U in our tests, it told rightly whether a magnet has a net moment or is an antiferromagnet in 158 of 184, missed measured ordered moments by 0.3 μB on average, and gave an order to 10 of 11 that really have none. Its competing phases and elements may have used any of our builds. Put on one zero, their energies agreed within 0.13 meV per atom in nine of ten, but about one magnetic run in fifty ended in another state."}, "notes": ["The moments are spins alone, and a site's is that within a sphere whose radius is about 0.4 of its atom's shortest bond.", "A label such as Ni1 counts that element's sites, in the structure's order.", "In our tests on oxides of divalent Mn or Ni, the gap in r²SCAN with a U was mostly too narrow, by up to 1.8 eV."], "caution": "Some of these results are doubtful; see the notes after them.", "structure": {"cell": {"a": 6.451, "b": 11.007, "c": 9.197, "beta": 106.3}, "sites": [["Ni", "4e", 0.0476, 0.1331, 0.3174], ["Ni", "4e", 0.2692, 0.1209, 0.7518], ["Ni", "4e", 0.3182, 0.6001, 0.4614], ["Ni", "4e", 0.4368, 0.5903, 0.115], ["P", "4e", 0.2081, 0.1711, 0.0776], ["P", "4e", 0.2565, 0.6315, 0.8148], ["O", "4e", 0.0065, 0.103, 0.086], ["O", "4e", 0.0304, 0.6759, 0.7323], ["O", "4e", 0.1694, 0.1962, 0.526], ["O", "4e", 0.2432, 0.5597, 0.234], ["O", "4e", 0.2576, 0.5096, 0.9034], ["O", "4e", 0.3382, 0.1895, 0.248], ["O", "4e", 0.3384, 0.0951, 0.9902], ["O", "4e", 0.3643, 0.718, 0.9472], ["O", "4e", 0.3931, 0.6111, 0.7038]], "relaxed_in": "r²SCAN+U (U = 2.4 eV on Ni)", "starting_structure": "a calculated one from the Materials Project"}, "values": {"magnetic_order": "ferrimagnetic", "kind_of_order_is_decided_in_this_method": false, "net_moment_μB_per_formula_unit": 4.0, "magnetisation_T": 0.3, "site_moments_μB": {"Ni1": 1.69, "Ni2": 1.7, "Ni3": 1.72, "Ni4": -1.65, "O1": 0.06, "O2": 0.05, "O3": 0.05, "O4": 0.09, "O7": 0.08, "O9": 0.04}, "list_of_orders": [{"order": "spins opposed in none of the Ni2–Ni4 pairs at 2.97 Å, none of the Ni1–Ni3 pairs at 2.98 Å, none of the Ni3–Ni3 pairs at 3.15 Å, none of the Ni1–Ni2 pairs at 3.20 Å, all of the Ni1–Ni4 pairs at 3.24 Å, all of the Ni2–Ni4 pairs at 3.73 Å, all of the Ni1–Ni2 pairs at 3.84 Å and all of the Ni1–Ni4 pairs at 4.00 Å", "energy_meV_per_magnetic_atom": -5.6}, {"order": "spins opposed in all of the Ni2–Ni4 pairs at 2.97 Å, none of the Ni1–Ni3 pairs at 2.98 Å, none of the Ni3–Ni3 pairs at 3.15 Å, all of the Ni1–Ni2 pairs at 3.20 Å, none of the Ni1–Ni4 pairs at 3.24 Å, all of the Ni2–Ni4 pairs at 3.73 Å, all of the Ni1–Ni2 pairs at 3.84 Å and none of the Ni1–Ni4 pairs at 4.00 Å", "energy_meV_per_magnetic_atom": -4.7}, {"order": "the ground state's order (spins opposed in all of the Ni2–Ni4 pairs at 2.97 Å, none of the Ni1–Ni3 pairs at 2.98 Å, none of the Ni3–Ni3 pairs at 3.15 Å, none of the Ni1–Ni2 pairs at 3.20 Å, all of the Ni1–Ni4 pairs at 3.24 Å, all of the Ni2–Ni4 pairs at 3.73 Å, none of the Ni1–Ni2 pairs at 3.84 Å and all of the Ni1–Ni4 pairs at 4.00 Å)", "energy_meV_per_magnetic_atom": -4.5}, {"order": "parallel spins", "energy_meV_per_magnetic_atom": 0}]}, "ground_state": {"method": "r²SCAN+U", "program": "dft", "energy_above_hull_meV_per_atom": 38}, "notes_on_the_results": {"notes": ["By their coarse meshes of k-points, the list's energies can be several meV off.", "The magnetic order is undecided, since the lowest states are too close to rank with confidence. One of them has opposed spins and no net moment, and the values are for another. Spins are opposed in all of the Ni2–Ni4 pairs at 2.99 Å and in none of the Ni2–Ni3 pairs at 3.06 Å. The pairs that O bridges at over 140° are Ni–O–Ni at 4.00 Å (141°), all opposed.", "No state is clearly lower than this one, of those found from 69 collinear starts. The list's distances and energies, per Ni, are from rougher runs with fewer k-points, on the structure relaxed from parallel spins. With the two compared states relaxed and with the full k-points, this state lies 4.9 meV per Ni below parallel spins. The gap depends on the order: in r²SCAN+U and on the same k-points, another state, with opposed spins and no net moment, has a gap that is 0.12 eV wider. The list leaves out further states, from −4.2 up.", "The electrons with a U may settle in several states, and this is the lowest that a search found in this cell."]}}